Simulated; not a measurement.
{"formula": "Mg2HgCdS4", "space_group": "I-42m", "property": "refractive index and optical absorption", "method": {"name": "r²SCAN by independent particles, moved to HSE06's gap, without excitons, local fields, phonons or spin–orbit coupling", "program": "dft", "known_error": "In our tests on 54 crystals with direct gaps over 1.2 eV, it missed the refractive index measured below the gap by 3% on average, while Abbe numbers were about a quarter too high, and absorption near the edge was often only half the measured."}, "notes": ["If p, d or f levels of Hg form a band edge, spin–orbit coupling mixes them, which can shrink the spread between polarisations.", "The onsets share the error of HSE06's gap. In our tests on 150 semiconductors to which it gave 1 to 4 eV, HSE06 missed the measured gap by 0.3 eV on average, and was up to about 1 eV too narrow in ionic ones.", "The remaining notes are on the crystal's structure and ground state.", "The gap in r²SCAN is typically 20 to 30% too narrow, by our tests."], "values": {"refractive_index_at_long_wavelengths": 2.22, "electronic_permittivity": 4.93, "refractive_index_at_589_nm": 2.36, "refractive_index_at_589_nm_by_polarisation": {"across c": 2.37, "along c": 2.35}, "birefringence_at_long_wavelengths": 0.003, "birefringence_at_589_nm": 0.013, "abbe_number": null, "onset_of_direct_absorption_at_1_per_μm_eV": 2.61, "onset_above_band_gap_eV": 0.03, "onset_of_direct_absorption_at_10_per_μm_eV": 3.61, "direct_absorption_at_589_nm_per_μm": 0, "efficiency_of_an_ideal_solar_cell_0.5_μm_thick_by_direct_absorption_percent": 10.1}, "structure": {"cell": {"a": 5.798, "c": 11.477}, "sites": [["Mg", "4d", 0, 0.5, 0.25], ["Hg", "2a", 0, 0, 0], ["Cd", "2b", 0, 0, 0.5], ["S", "8i", 0.2479, 0.2479, 0.3674]], "relaxed_in": "r²SCAN", "starting_structure": "a calculated one from the Alexandria database"}, "ground_state": {"method": "r²SCAN", "program": "dft", "energy_above_hull_meV_per_atom": 27, "magnetic_order": "none"}, "notes_on_the_results": {"notes": ["Every transition is moved up by 0.55 eV, which makes the least direct gap 2.58 eV, as in HSE06. That is also its band gap.", "The transition across r²SCAN's least direct gap, at Γ, is allowed: its Kane energy 2|p|²/m is 5.4 eV, as a mean over polarisations (8.0 across c and 0.00 along c). That is summed over the 2 transitions within about 0.03 eV of the lowest.", "Some polarisation reaches 1 per μm at 2.60 eV, and at 2.79 eV all of them do, a spread of 0.20 eV. By axis, it is first reached at 2.60 eV across c and 2.79 eV along c.", "Up to 10 eV, the mean ε₂, smoothed, has peaks of 6.1 at 4.3 eV, 7.6 at 7.2 eV and 8.1 at 8.7 eV.", "The mean index rises by 0.1719 from 656 to 486 nm, for an Abbe number of 7.9, which doesn't count, since the crystal absorbs at or near those wavelengths.", "Sunlight (AM1.5G) offers 5.2 mA/cm² above the band gap of 2.58 eV, of which a film 500 nm thick on a mirror, with no reflection at its front, absorbs 4.8. With only the radiative loss of a perfect absorber with that gap, a film's efficiency would be 10.1%."]}, "run_times": {"this_property": ["HSE06 single point with band energies (8 atoms, 75 k-points, bands at 1 k-point): 32 s on 16 vCPUs (AMD EPYC).", "r²SCAN single point with independent-particle optics, 2 runs (8 atoms, 5×5×5 k-mesh): 7 s (1 k-point for the optics, 15 empty bands) and 49 s (36 empty bands) on 4 vCPUs (AMD EPYC).", "Together these used 12 vCPU-minutes."]}}